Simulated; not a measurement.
{"formula": "Tl3NpPu2Te6", "space_group": "C2/m", "property": "effective masses", "method": {"name": "r²SCAN+rVV10 without spin–orbit coupling or phonons, as the bare bands' conductivity masses, averaged over each edge's carriers at 300 K", "program": "The DFT code and BoltzTraP2 26.3.1", "known_error": "We have no test on magnets or on bands as narrow as its electrons', whose masses depend strongly on the functional, and whose real carriers often hop as small polarons."}, "notes": ["A carrier's mass is the harmonic mean over directions.", "The distance to the next band is the least at one k-point, among the states within 0.1 eV of the edge.", "The masses are averaged over magnetic domains.", "The moments are held in their order, which a real crystal may have lost at 300 K. Another order, even of nearly the same energy, can halve or double a heavy mass.", "In reality an actinide's 5f bands are much changed by spin–orbit coupling and by correlation, which are left out, so the figures for any edge that is made of them are only a rough guide.", "The remaining notes are on the crystal's structure and ground state.", "A partly filled 5f shell has several states in r²SCAN, and a calculation can end in one that is up to 0.1 eV per atom above the lowest, with another gap and another ranking of the magnetic orders.", "The ground state's moments on neptunium and plutonium are the spins alone, without the orbital moments that spin–orbit coupling brings. The real moments on neptunium and plutonium, and their order, may be quite different, or they may vanish.", "With moments on an open 5f shell, the gap in r²SCAN+rVV10 was typically one to two thirds of HSE06's in our tests, both without spin–orbit coupling, which may narrow them.", "r²SCAN+rVV10 can choose the wrong magnetic order, or give one to a crystal that really has none."], "caution": "Some of these results are doubtful; see the notes after them.", "structure": {"cell": {"a": 7.824, "b": 13.611, "c": 8.447, "beta": 108.11}, "sites": [["Tl", "2a", 0, 0, 0], ["Tl", "4g", 0, 0.3331, 0], ["Np", "2d", 0, 0.5, 0.5], ["Pu", "4h", 0, 0.1666, 0.5], ["Te", "4i", 0.2387, 0, 0.7195], ["Te", "8j", 0.2402, 0.3333, 0.7194]], "relaxed_in": "r²SCAN+rVV10", "starting_structure": "a calculated one from the Alexandria database"}, "values": {"electron_mass_mₑ": 13, "electron_masses_by_direction_mₑ": {"at 11° from [10−1]": 9.0, "along b": 12, "at 6° from [101]": 25}, "electron_density_of_states_mass_mₑ": 11, "effective_density_of_conduction_states_at_300_K_per_cm3": 8.9e+20, "distance_to_the_next_conduction_band_of_its_spin_eV": 0.0, "hole_mass_mₑ": 0.67, "hole_masses_by_direction_mₑ": {"at 9° from [101]": 0.49, "along b": 0.65, "at 14° from [10−1]": 1.1}, "hole_density_of_states_mass_mₑ": 0.6, "effective_density_of_valence_states_at_300_K_per_cm3": 1.2e+19, "distance_to_the_next_valence_band_of_its_spin_eV": 0.1}, "ground_state": {"method": "r²SCAN+rVV10", "program": "dft", "energy_above_hull_meV_per_atom": 0, "magnetic_order": "antiferromagnetic"}, "notes_on_the_results": {"notes": ["The gap of these bands, 0.56 eV, is well under HSE06's, 1.39, so their edges may be other states than the real ones, or have other shapes.", "The magnetic cell is twice as large as the crystal's primitive cell. That folds the bands, so the next band can be the same one, brought from another wavevector.", "The remaining notes are on the crystal's structure and ground state.", "In its magnetic order, a distortion strains the crystal by up to 0.2% and shifts atoms by up to 0.01 Å, which is averaged out in the structure that is given.", "The ground state's band edges weren't searched for again with spin–orbit coupling, so its gap with that may be too wide."]}, "run_times": {"this_property": ["r²SCAN+rVV10 single point with band energies, with its SCF unconverged, 12 runs (24 atoms, 60 k-points, spin-polarised): from 11 min (bands at 211 k-points) to 33 min (bands at 38 k-points) on 16 vCPUs (Intel Xeon), summing to 3.9 h.", "r²SCAN+rVV10 single point with band energies, 6 runs (24 atoms, 60 k-points, spin-polarised): from 32 min (bands at 7 k-points) to 45 min (bands at 38 k-points) on 32 vCPUs (Intel Xeon), summing to 3.7 h.", "BoltzTraP2, band interpolation and Boltzmann transport (24 atoms, 24 bands, 502 irreducible k-points): 27 s on 4 vCPUs (AMD EPYC).", "Together these used 181 vCPU-hours."]}}